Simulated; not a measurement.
{"formula": "Ni3Pd5", "space_group": "P4/mmm", "property": "Bader charges", "method": {"name": "r²SCAN, with Bader's analysis of the density", "program": "our DFT code", "known_error": "In our tests on over 100 crystals, our DFT code's and VASP's mean charges of an element differed by 0.01 e in the median, and by about 0.3 e at most, in perchlorates, where our DFT code's match a calculation with all the electrons."}, "notes": ["Sites are numbered by element in the order of the structure's list, and are given only where an element's atoms differ by 0.05 e or more.", "A Bader charge is not an oxidation state: in a salt it's usually smaller, and in an alloy it also counts how the atoms share the space.", "Our own script averages the atoms' charges, and gives any maximum of the density on a bond between two like atoms of a non-metal or metalloid to those atoms.", "Electrons between the atoms, as in an electride, count as an atom's unless the density has a maximum there.", "The remaining notes are on the crystal's structure and ground state.", "r²SCAN can give a metal moments that are too large, or that the real one lacks, and can choose the wrong order."], "caution": "The crystal's structure or ground state is in some doubt; see the notes after the results.", "structure": {"cell": {"a": 2.732, "c": 14.408}, "sites": [["Ni", "1a", 0, 0, 0], ["Ni", "2h", 0.5, 0.5, 0.3786], ["Pd", "1b", 0, 0, 0.5], ["Pd", "2g", 0, 0, 0.2603], ["Pd", "2h", 0.5, 0.5, 0.1184]], "relaxed_in": "r²SCAN", "starting_structure": "a calculated one from the Alexandria database"}, "values": {"mean_charges_e": {"Ni": 0.32, "Pd": -0.19}, "charges_of_unlike_sites_e": {"Pd1": -0.28, "Pd2": -0.17, "Pd3": -0.17}, "mean_basin_volumes_Å3": {"Ni": 10.7, "Pd": 15.1}}, "ground_state": {"method": "r²SCAN", "program": "our DFT code", "energy_above_hull_meV_per_atom": 18, "magnetic_order": "ferromagnetic"}, "notes_on_the_results": {"notes": ["The remaining notes are on the crystal's structure and ground state.", "Learned potentials relaxed some other structures of this formula and put them higher, and DFT didn't calculate them, so one may still be lower."]}, "run_times": {"this_property": ["Our DFT code, r²SCAN single point with Bader charges (8 atoms, 800 k-points, spin-polarised): 93 s on 4 vCPUs (AMD EPYC)."]}}